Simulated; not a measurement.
{"formula": "La2CuAlS5", "space_group": "Cmc2_1", "property": "large polarons", "method": {"name": "r²SCAN, by Fröhlich's model and Feynman's solution of it, from the band masses, the Born charges and the vibrations at Γ", "program": "dft", "known_error": "In our tests on six simple semiconductors and halides, the electrons' coupling lay within 20% of the value that follows from measurements in five (listed by Devreese, arXiv:cond-mat/0004497) and was half of it in CuCl (whose measured phonon we took from memory), and holes, edges of d or f bands and compounds of Pb, Bi or Po weren't tested."}, "notes": ["Masses are in electron masses, at the polar phonons' energy from each band edge, and α is the Fröhlich coupling. The model leaves out short-range forces, which can trap a carrier whatever its α.", "Here k is in the reciprocal vectors of the cell that is given.", "The remaining notes are on the crystal's structure and ground state.", "r²SCAN puts Cu's and Ag's filled d levels too high, so such a compound's gap is typically 0.6 to 1.1 eV too narrow, and can close."], "caution": "Some of these results are doubtful; see the notes after them.", "values": {"electron_frohlich_coupling": 1.63, "electron_polaron_binding_meV": 54, "electron_polaron_mass_m_e": 1.1, "hole_frohlich_coupling": 1.84, "hole_polaron_binding_meV": 62, "hole_polaron_mass_m_e": 1.5, "mean_longitudinal_polar_phonon_meV": 32}, "structure": {"cell": {"a": 3.991, "b": 17.136, "c": 11.165}, "sites": [["La", "4a", 0, 0.1146, 0], ["La", "4a", 0, 0.12, 0.3807], ["Cu", "4a", 0, 0.2436, 0.5925], ["Al", "4a", 0, 0.4058, 0.2127], ["S", "4a", 0, 0.0414, 0.6376], ["S", "4a", 0, 0.3057, 0.3497], ["S", "4a", 0, 0.3107, 0.0467], ["S", "4a", 0, 0.3573, 0.6876], ["S", "4a", 0, 0.4915, 0.3892]], "relaxed_in": "r²SCAN", "starting_structure": "a calculated one from the Alexandria database"}, "ground_state": {"method": "r²SCAN", "program": "dft", "energy_above_hull_meV_per_atom": 41, "magnetic_order": "none"}, "notes_on_the_results": {"notes": ["ε∞ is 7.26 and ε₀ is 18.1, and 1/ε∞ − 1/ε₀, as a mean over directions, is 0.0821. The longitudinal polar modes that screen most lie between 17 and 53 meV. One mean stands for them only roughly.", "Electrons, at the zone-boundary point k = (0, 1, 0): the conductivity mass is 0.81, and α uses ⟨√m⟩² = 0.88. Summed over the polar modes, α is 1.63, and with a mean phonon of 32 meV the length √(ħ/2mω) is 11.6 Å. The polaron is bound by 53.9 meV, and its mass is 1.1. By direction and band, the masses run from about 0.53 to 2.1 or more, so one mass stands for them only roughly.", "Holes, at Γ: the conductivity mass is 0.92, and α uses ⟨√m⟩² = 1.1. Summed over the polar modes, α is 1.84, and with a mean phonon of 33 meV the length √(ħ/2mω) is 10.1 Å. The polaron is bound by 61.6 meV, and its mass is 1.5. With the band's anisotropy, the coupling is taken to add to the polaron's mass as α = 2.49 would in a round band. By direction and band, the masses run from about 0.37 to 2.6 or more, so one mass stands for them only roughly.", "With so narrow a calculated gap, ε∞ and a light band's mass can be far off, and the polarons' values with them."]}, "run_times": {"this_property": ["r²SCAN DFPT Γ-point phonons, permittivity and Born charges with their ground state (18 atoms, 40 k-points, further k-points of its own for the field's response): 95 s on 16 vCPUs (AMD EPYC).", "r²SCAN single point with band energies, 2 runs (18 atoms, 24 k-points, bands at 56 k-points): 22 to 23 s each on 16 vCPUs (Intel Xeon).", "Together these used 37 vCPU-minutes."]}}